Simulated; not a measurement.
{"formula": "Na2Tl(CO3)(PO4)", "space_group": "P2_1/m", "property": "electric field gradients and quadrupole couplings", "method": {"name": "r²SCAN", "program": "dft", "known_error": "In our tests on 74 crystals, 83 quadrupole couplings of various elements lay typically 10% from the measured ones, and within 25% four times in five, though small ones can be far off."}, "notes": ["The gradients are for atoms at rest. Vzz is the tensor's principal value of largest size. A coupling is the size of eQVzz/h, for the isotope's tabulated quadrupole moment Q (Stone, IAEA, INDC(NDS)-0833, 2021). A site's number counts its element's sites in the structure's order.", "Spin–orbit coupling is left out, which can move the gradients at and beside Tl. In our tests it moved some heavy elements' by next to nothing, and Bi's in Bi₂Se₃ by over half.", "We haven't compared a gradient at Tl with measurement, so the known error doesn't cover it.", "The remaining notes are on the crystal's structure and ground state.", "The gap in r²SCAN is typically 20 to 30% too narrow, by our tests."], "caution": "Some of these results are doubtful; see the notes after them.", "structure": {"cell": {"a": 5.214, "b": 6.853, "c": 9.176, "beta": 90.68}, "sites": [["Na", "4f", 0.2341, 0.0019, 0.2874], ["Tl", "2e", 0.2261, 0.25, 0.8733], ["C", "2e", 0.2681, 0.25, 0.5777], ["P", "2e", 0.7218, 0.25, 0.0837], ["O", "2e", 0.042, 0.25, 0.6337], ["O", "2e", 0.3095, 0.25, 0.4437], ["O", "2e", 0.4214, 0.25, 0.0885], ["O", "2e", 0.4626, 0.25, 0.6722], ["O", "2e", 0.7976, 0.25, 0.9209], ["O", "4f", 0.1701, 0.5705, 0.8372]], "relaxed_in": "r²SCAN", "starting_structure": "a calculated one from the Materials Project"}, "values": {"sites": {"Na": {"Vzz_1e21_V_per_m2": 0.84, "asymmetry": 0.78, "Vzz_axis": "at 78° to its shortest bond (to O)", "isotope": "23Na", "quadrupole_coupling_size_MHz": 2.12, "highest_NQR_line_MHz": 1.16}, "Tl": {"Vzz_1e21_V_per_m2": 7.88, "asymmetry": 0.81}, "C": {"Vzz_1e21_V_per_m2": 3.05, "asymmetry": 0.41}, "P": {"Vzz_1e21_V_per_m2": 1.04, "asymmetry": 0.74}, "O1": {"Vzz_1e21_V_per_m2": 11.7, "asymmetry": 0.54, "isotope": "17O", "quadrupole_coupling_size_MHz": 7.22, "highest_NQR_line_MHz": 2.06}, "O2": {"Vzz_1e21_V_per_m2": -13.6, "asymmetry": 0.77, "isotope": "17O", "quadrupole_coupling_size_MHz": 8.45, "highest_NQR_line_MHz": 2.32}, "O3": {"Vzz_1e21_V_per_m2": 9.24, "asymmetry": 0.8, "isotope": "17O", "quadrupole_coupling_size_MHz": 5.72, "highest_NQR_line_MHz": 1.56}, "O4": {"Vzz_1e21_V_per_m2": 11.9, "asymmetry": 0.05, "isotope": "17O", "quadrupole_coupling_size_MHz": 7.38, "highest_NQR_line_MHz": 2.21}, "O5": {"Vzz_1e21_V_per_m2": 7.91, "asymmetry": 0.89, "isotope": "17O", "quadrupole_coupling_size_MHz": 4.89, "highest_NQR_line_MHz": 1.32}, "O6": {"Vzz_1e21_V_per_m2": 9.37, "asymmetry": 0.54, "isotope": "17O", "quadrupole_coupling_size_MHz": 5.8, "highest_NQR_line_MHz": 1.65}}}, "ground_state": {"method": "r²SCAN", "program": "dft", "energy_above_hull_meV_per_atom": 17, "magnetic_order": "none"}, "notes_on_the_results": {"notes": ["Where the asymmetry is near 1, Vzz's sign and axis say little."]}, "run_times": {"this_property": ["r²SCAN single point with electric field gradients (24 atoms, 120 k-points): 13 s on 16 vCPUs (Intel Xeon)."]}}